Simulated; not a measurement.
{"formula": "La4RhAgAu2", "space_group": "R-3m", "property": "orbital make-up of the electronic states", "method": {"name": "r²SCAN, with Löwdin's projections of the states", "program": "our DFT code", "known_error": "In our tests on 61 crystals, our DFT code and VASP agreed within 0.05 eV on a centre and 1 point on a share nine times in ten, but another choice of orbitals often changes a share by 10 to 60% of itself, and typically moves a centre by 0.1 eV, or by 0.3 for an early metal's d and 0.7 for a metal's p."}, "notes": ["Our DFT code projects the states on free atoms' orbitals, made orthogonal by Löwdin's method, and our own script averages over energy, so counts and shares are approximate.", "A shell's centre is the mean energy of the middle 80% of its filled states, over all its element's atoms, and its marks are the means around their 10% and 90% points. Its count includes its share of the bonds, so a formally empty shell has one too.", "Energies are from the Fermi level, and states are counted down to −12 eV, or −17 for La 5d. A shell may have gaps between its marks, so its centre is a mean and needn't be a level. Weight in a distant band can pull a mark far out, and the centre too.", "Densities of states are of both spins, and are converged to about 5%, except beside narrow peaks and in dips. Those at the Fermi level are averaged over about 0.1 eV, so beside a steep edge they take in its tail.", "The rest of the states lies in shells that aren't named, such as most elements' outer s, or in no orbital, as between the atoms. Most metals' empty p shells aren't projected on, so their neighbours' counts and shares take in part of that weight.", "The d shell of La is wide enough to take in part of the neighbours' states, so its weight in the filled states and at the Fermi level can be too high.", "The f shell of La is empty in the free atom, so its count is mixed in from other states, and its weight in the filled states and at the Fermi level depends much on the projection.", "These states are calculated without spin–orbit coupling, which would split Au 5d."], "values": {"filled_shells": {"La 5d": {"electrons_per_atom": 2.2, "centre_eV": -2.18, "lower_mark_eV": -5.1, "upper_mark_eV": -0.2}, "La 4f": {"electrons_per_atom": 0.2, "centre_eV": -1.95, "lower_mark_eV": -5.0, "upper_mark_eV": -0.1}, "Rh 4d": {"electrons_per_atom": 8.4, "centre_eV": -2.3, "lower_mark_eV": -2.8, "upper_mark_eV": -1.7}, "Ag 4d": {"electrons_per_atom": 9.8, "centre_eV": -4.97, "lower_mark_eV": -5.4, "upper_mark_eV": -4.3}, "Au 5d": {"electrons_per_atom": 9.5, "centre_eV": -4.94, "lower_mark_eV": -5.3, "upper_mark_eV": -4.4}}, "states_at_the_fermi_level_per_eV_per_atom": 0.89, "mean_states_per_eV_per_atom_in_ranges_from_the_fermi_level": {"−1.5 to 0 eV": 0.49, "−0.3 to 0 eV": 0.88, "0 to 0.3 eV": 0.89, "0 to 1.5 eV": 1.07}, "shares_at_the_fermi_level_percent": {"La 5d": 62, "La 4f": 7, "Rh 4d": 5, "Au 5d": 3, "Ag 4d": 1, "the rest": 22}, "states_at_the_fermi_level_per_eV_per_atom_of_its_element": {"La 5d": 1.09, "La 4f": 0.13, "Rh 4d": 0.37, "Ag 4d": 0.083, "Au 5d": 0.089}}, "structure": {"cell": {"a": 5.313, "c": 25.516}, "sites": [["La", "6c", 0, 0, 0.1165], ["La", "6c", 0, 0, 0.3672], ["Rh", "3a", 0, 0, 0], ["Ag", "3b", 0, 0, 0.5], ["Au", "6c", 0, 0, 0.2395]], "relaxed_in": "r²SCAN", "starting_structure": "a calculated one from the Alexandria database"}, "ground_state": {"method": "r²SCAN", "program": "our DFT code", "energy_above_hull_meV_per_atom": 66, "magnetic_order": "none"}, "notes_on_the_results": {"notes": ["Within 1.5 eV of the Fermi level the density of states, per eV and atom and averaged over about 0.1 eV, is highest (1.65) at the upper end of that range. Within 1.5 eV of the Fermi level it is lowest (0.11) at the lower end of that range."]}, "run_times": {"this_property": ["Our DFT code, r²SCAN single point with density of states (8 atoms, 8×8×8 k-mesh, 15×15×15 k-mesh for the density of states): 34 s on 16 vCPUs (AMD EPYC)."]}}